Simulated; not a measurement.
{"formula": "C7H7LiO4", "space_group": "P2_1/c", "property": "point defect", "of": {"defect": "Cl on O's site", "site": ["O", "4e", 0.0737, 0.1379, 0.7946]}, "method": {"name": "HSE06 supercell at one k-point, with the atoms held where r²SCAN+rVV10 left them after a search in PBEsol, and corrected for its size", "program": "VASP 6.6.1, with our DFT code for the band gap and the permittivities, and pydefect 0.10.1 for the correction"}, "notes": ["Charges from +1 to −1 were calculated, in a supercell of 152 atoms whose images lie 9.3 Å apart. There, at one mean-value k-point, away from Γ, VASP relaxed 13 defect structures with PBEsol, and then, with r²SCAN+rVV10, the best at each charge that the defect held. A relaxation stops, often at its first step in the second functional, once it is predicted to gain under 4 meV more in the first or 8 meV in the second, and that gain is counted. One that runs out of steps may have up to 50 meV left. The size correction (after Kumagai and Oba) uses a static permittivity of 3.3 to 4.3 by axis. Of three sites it is on the one that is lowest at a charge of +1, by 0.60 and 0.94 eV in PBEsol. Its other charges were started only there, and on another site its levels may differ. Of the four sites that O has, only three were calculated.", "The remaining notes are on the crystal's structure and ground state.", "The gap in r²SCAN+rVV10 is typically 20 to 30% too narrow, by our tests."], "caution": "Some of these results are doubtful; see the notes after them.", "structure": {"cell": {"a": 12.871, "b": 4.673, "c": 12.708, "beta": 109.86}, "sites": [["Li", "4e", 0.0037, 0.0501, 0.3523], ["H", "4e", 0.0959, -0.0215, 0.8491], ["H", "4e", 0.142, 0.2192, 0.7897], ["H", "4e", 0.1816, 0.6048, 0.7142], ["H", "4e", 0.2864, 0.5833, 0.4201], ["H", "4e", 0.3888, 0.0628, 0.7808], ["H", "4e", 0.4401, 0.2303, 0.4696], ["H", "4e", 0.488, -0.034, 0.6497], ["C", "4e", 0.1549, 0.7183, 0.5386], ["C", "4e", 0.2509, 0.5212, 0.5711], ["C", "4e", 0.2837, 0.118, 0.1757], ["C", "4e", 0.309, 0.0347, 0.9982], ["C", "4e", 0.3673, 0.177, 0.7019], ["C", "4e", 0.3949, 0.2298, 0.0261], ["C", "4e", 0.4224, 0.1235, 0.6274], ["O", "4e", 0.0737, 0.1379, 0.7946], ["O", "4e", 0.1136, 0.7035, 0.938], ["O", "4e", 0.1165, 0.7061, 0.1145], ["O", "4e", 0.2353, 0.0538, 0.2519]], "relaxed_in": "r²SCAN+rVV10", "starting_structure": "a measured one from the Crystallography Open Database"}, "values": {"stable_charges": null, "transition_levels": null}, "ground_state": {"method": "r²SCAN+rVV10", "program": "our DFT code", "energy_above_hull_meV_per_atom": 133, "magnetic_order": "none"}, "notes_on_the_results": {"notes": ["VASP then ran HSE06 on three of the defect's structures and on the perfect cell, with the atoms held. Those are the states that were stable in r²SCAN or might become so, and the hybrid hasn't tested any other charge. The valence-band top is the perfect cell's highest level, moved by r²SCAN's step from its k-point to the true top, and the gap of 4.3 eV is HSE06's by our DFT code.", "Its levels in HSE06 aren't settled, since not every run finished soundly.", "Counting from the valence-band top, the study from r²SCAN+rVV10's energies, in the same gap, has (+1/0) at 3.36 eV.", "These further numbers aren't settled. HSE06 has only a state at a charge of +1, and so no level."], "on_the_method": {"known_error": "Twenty donors' levels were 0.13 eV from measured ones on average, but the eight deeper than 0.1 eV were 0.3 off and the worst 1.2."}}, "run_times": {"this_property": ["Our DFT code, r²SCAN single point, 2 runs (76 atoms): 10 s (16 k-points) and 19 s (60 k-points) on 16 vCPUs (AMD EPYC).", "Our DFT code, r²SCAN single point with band energies, 3 runs (76 atoms): from 11 s (16 k-points, bands at 5 k-points) to 23 s (16 k-points, bands at 55 k-points) on 16 vCPUs (AMD EPYC), summing to 52 s.", "Our DFT code, HSE06 single point (76 atoms, 12 k-points): 2.0 min on 32 vCPUs (AMD EPYC).", "Our DFT code, r²SCAN DFPT Γ-point phonons, permittivity and Born charges with their ground state (76 atoms, 16 k-points, further k-points of its own for the field's response): 4.2 min on 16 vCPUs (AMD EPYC).", "pydefect, finite-size charge corrections, 13 runs: 3 to 11 s each on 4 vCPUs, summing to 61 s.", "Its runs, timed or not, include those on the perfect crystal, and the semilocal search for the defect's structures."]}}